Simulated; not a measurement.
{"property": "binding energies and charge levels of a defect pair", "host": "germanium", "formula": "Ge", "space_group": "Fd-3m", "defect": "B on a site of Ge next to a vacancy of Ge", "symbol": "B_Ge–v_Ge", "method": "The defects' values and the gaps are calculated by DFT, and not measured. The main ones are the hybrid HSE06's, with r²SCAN's beside them where those were obtained. The program is the DFT code, a plane-wave PAW code, at 420 eV, with one mean-value k-point in each supercell. In every functional the cell is held at r²SCAN's lattice, and the host's sites and the distances between them are r²SCAN's. At each charge r²SCAN relaxed many starts in the small cell (sites, bonds made or broken, spins and random moves), and the best of those in the main cell. HSE06 then relaxed the best few at the charges that might be stable, with further starts where a carrier might settle on one atom. In the main cell the lowest states' energies add r²SCAN's change from that k-point to a 2×2×2 mesh. Charged cells have Kumagai and Oba's correction (Phys. Rev. B 89, 195205), by our own code, with the static permittivity. Band edges are the perfect crystal's in the same functional, a hybrid's from a coarse mesh plus r²SCAN's change to a fine one, and they aren't shifted to the measured gap. As a check of the size, r²SCAN's lowest structures were relaxed again in the large cell. There is no spin–orbit coupling, dispersion term or vibrational energy. Each run's spin is collinear and fixed. Open shells with no net spin were tried only on dangling bonds in a covalent crystal, or where some moments had turned over by themselves. Holes on separate anions were mostly tried only with parallel spins, so their net spin is undecided.", "known_error": "Against 60 measured levels of pairs, most of them in Si and none a deep one in an oxide, this method's HSE06 missed by 0.09 eV on average and by at most 0.42, so close levels or spins may be in the wrong order, and 14 of the 60 came out metastable or at or beyond a band's edge. Against 18 measured binding energies HSE06 missed by 0.21 eV on average and by at most 0.74, nearly always binding too strongly. Other functionals' values weren't checked against measurements. Levels in wide-gap oxides and nitrides are probably less sure, since they move with the share of exact exchange. The large cell moved about 95% of r²SCAN's levels and bindings by 0.09 eV or less, though it tends to move a layered host's further. Searching 61 defects again, with three times the random moves, found a lower state in HSE06 for 5 of them, by 0.2 to 0.5 eV, and at 7 of 183 stable charges.", "definitions": "The two parts are nearest neighbours of their kinds of site, and an interstitial lies beside its partner or on an atom beside it. A binding energy is the separate parts' energy less the pair's, so it's positive where they attract. At a fixed charge the parts share it in the cheapest way that their counted states allow, which may leave a hole (h⁺) or an electron (e⁻) to the crystal. At a given Fermi level each has its own stable charge, and electrons come and go at that level. A neutral defect is the lowest of its neutral state and its charged ones with their carriers given to the crystal, at the band's edge or self-trapped. Each charge has the lowest sites, shape and spin that were found for it, so a level may join states on unlike sites. Levels are thermodynamic. Stable charges, structures and unlabelled values are HSE06's. A level at or just beyond an edge is of a localised state, and may lie inside the real gap, above all where HSE06's is too narrow. Another functional's values are for the same charges, from its own valence band, and may lie outside its own gap. They're left out where no such state was obtained in it, or its lowest isn't counted. A state isn't counted if a carrier has over 30% of its weight spread on the far half of the atoms, so shallow, hydrogen-like levels are missing, and such a donor or acceptor shows as charged across the gap. Nor is one in which the host breaks down at an extreme charge, by joining its anions with more holes than the parts bring or by further atoms leaving their sites, though most that have a milder charge's shape do count, as do most pairs with v_O at +2. Such states weren't searched in full. A state's energy is its cell's less the perfect cell's, with its electrons exchanged at the valence band's top and no reservoir for its atoms. Its nearest atoms are in Å from its middle. An atom's moment is the spin in its share of the cell, which can be a neighbour's dangling bond's. A small v is a vacancy.", "notes_with_values_in_HSE06_unless_they_name_another_method": ["Some of these results are doubtful; see the notes after them."], "band_gap_eV": {"HSE06": 0.75, "r2SCAN": 0.35}, "binding_energies": {"at_fixed_charge": [{"reaction": "B_Ge(-1) + v_Ge(0) + h⁺ → B_Ge–v_Ge(0)", "binding_eV": {"HSE06": 0.12}}, {"reaction": "B_Ge(-1) + v_Ge(0) → B_Ge–v_Ge(-1)", "binding_eV": {"HSE06": -0.05, "r2SCAN": -0.18, "r2SCAN_in_the_large_cell": -0.15}}, {"reaction": "B_Ge(-1) + v_Ge(-1) → B_Ge–v_Ge(-2)", "binding_eV": {"HSE06": -0.28, "r2SCAN": -0.33, "r2SCAN_in_the_large_cell": -0.31}}, {"reaction": "B_Ge(-1) + v_Ge(-2) → B_Ge–v_Ge(-3)", "binding_eV": {"HSE06": -0.57, "r2SCAN": -0.57, "r2SCAN_in_the_large_cell": -0.46}}], "by_fermi_level_in_HSE06": [{"fermi_level": "the valence band's top", "reaction": "B_Ge(-1) + v_Ge(0) → B_Ge–v_Ge(0) + e⁻", "binding_eV": {"HSE06": 0.12}}, {"fermi_level": "mid-gap", "reaction": "B_Ge(-1) + v_Ge(-2) → B_Ge–v_Ge(-1) + 2 e⁻", "binding_eV": {"HSE06": -0.29}}, {"fermi_level": "the conduction band's bottom", "reaction": "B_Ge(-1) + v_Ge(-4) → B_Ge–v_Ge(-3) + 2 e⁻", "binding_eV": {"HSE06": -0.77}}], "between_neutral_defects_in_HSE06": {"binding_eV": {"HSE06": 0.12}, "with_their_carriers_in_the_crystal": ["B_Ge(-1)"]}, "further_apart_in_r2SCAN": {"charge": -1, "about": "Some pairings beyond nearest neighbours, on the nearest pair's kinds of site, each relaxed once at its spin, with no search. A negative energy means that it's bound more strongly.", "pairings": [{"sites_apart_Å": 4.01, "energy_above_the_nearest_pair_eV": {"r2SCAN": -0.07}}, {"sites_apart_Å": 4.71, "energy_above_the_nearest_pair_eV": {"r2SCAN": -0.08}}, {"sites_apart_Å": 5.68, "energy_above_the_nearest_pair_eV": {"r2SCAN": -0.06}}]}}, "stable_charges_in_HSE06": [0, -1, -2, -3], "charge_transition_levels": [{"transition": "(0/-1)", "above_valence_band_eV": {"HSE06": 0.16}, "below_conduction_band_in_HSE06_eV": 0.59}, {"transition": "(-1/-2)", "above_valence_band_eV": {"HSE06": 0.41, "r2SCAN": 0.27, "r2SCAN_in_the_large_cell": 0.26}, "below_conduction_band_in_HSE06_eV": 0.34}, {"transition": "(-2/-3)", "above_valence_band_eV": {"HSE06": 0.62, "r2SCAN": 0.48, "r2SCAN_in_the_large_cell": 0.39}, "below_conduction_band_in_HSE06_eV": 0.13}], "parts_alone": {"B_Ge": {"stable_charges_in_HSE06": [-1], "charge_transition_levels": []}, "v_Ge": {"stable_charges_in_HSE06": [0, -1, -2, -3, -4], "charge_transition_levels": [{"transition": "(0/-1)", "above_valence_band_eV": {"HSE06": 0.17, "r2SCAN": 0.11, "r2SCAN_in_the_large_cell": 0.1}, "below_conduction_band_in_HSE06_eV": 0.58}, {"transition": "(-1/-2)", "above_valence_band_eV": {"HSE06": 0.33, "r2SCAN": 0.24, "r2SCAN_in_the_large_cell": 0.24}, "below_conduction_band_in_HSE06_eV": 0.42}, {"transition": "(-2/-3)", "above_valence_band_eV": {"HSE06": 0.58, "r2SCAN": 0.46, "r2SCAN_in_the_large_cell": 0.39}, "below_conduction_band_in_HSE06_eV": 0.17}, {"transition": "(-3/-4)", "above_valence_band_eV": {"HSE06": 0.71, "r2SCAN": 0.59, "r2SCAN_in_the_large_cell": 0.55}, "below_conduction_band_in_HSE06_eV": 0.04}], "levels_at_or_just_beyond_an_edge_in_HSE06": [{"transition": "(+1/0)", "above_valence_band_eV": {"HSE06": -0.02, "r2SCAN": -0.18, "r2SCAN_in_the_large_cell": -0.07}, "below_conduction_band_in_HSE06_eV": 0.77}]}}, "states": [{"method": "HSE06, with r²SCAN's change to the finer mesh in its energy", "charge": 1, "stable_for_fermi_levels_eV": null, "net_spin_μB": 0, "structure": "One B lies 0.58 Å from a 4-fold site of Ge, with 3 Ge at 2.09 Å. A 4-fold site of Ge is empty, 3.04 Å from the B.", "energy_eV": {"HSE06": 8440.037}, "of_which_Kumagai_Oba_correction_eV": -0.067}, {"method": "HSE06, with r²SCAN's change to the finer mesh in its energy", "charge": 0, "stable_for_fermi_levels_eV": [0.0, 0.16], "net_spin_μB": 1, "structure": "One B lies 0.57 Å from a 4-fold site of Ge, with 3 Ge at 2.08 to 2.09 Å. A 4-fold site of Ge is empty, 3.02 Å from the B. Its largest moments, in μB, are 0.44 on Ge.", "energy_eV": {"HSE06": 8439.963}, "of_which_Kumagai_Oba_correction_eV": 0, "nearest_atoms": ["B -0.87 0.87 0.87", "Ge -1.85 1.85 -0.69", "Ge 0.69 1.85 1.85", "Ge -1.85 -0.69 1.85", "Ge 2.04 -2.21 0.26", "Ge -0.26 -2.21 -2.05", "Ge 2.24 0.44 -2.24"]}, {"method": "HSE06, with r²SCAN's change to the finer mesh in its energy", "charge": -1, "stable_for_fermi_levels_eV": [0.16, 0.41], "net_spin_μB": 0, "structure": "One B lies 0.56 Å from a 4-fold site of Ge, with 3 Ge at 2.09 Å. A 4-fold site of Ge is empty, 3.02 Å from the B.", "energy_eV": {"HSE06": 8440.126}, "of_which_Kumagai_Oba_correction_eV": 0.177, "nearest_atoms": ["B -0.87 0.87 0.87", "Ge 2.05 0.28 -2.06", "Ge 1.97 -2.22 0.22", "Ge -0.22 -2.22 -1.98", "Ge -1.83 1.86 -0.70", "Ge 0.70 1.86 1.83", "Ge -1.85 -0.69 1.85"], "next_state_found": {"method": "HSE06, with r²SCAN's change to the finer mesh in its energy", "higher_by_eV": {"HSE06": 0.02}, "net_spin_μB": 2, "structure": "One B lies 0.56 Å from a 4-fold site of Ge, with 3 Ge at 2.09 Å. A 4-fold site of Ge is empty, 3.01 Å from the B. Its largest moments, in μB, are 0.28 on Ge, 0.27 on Ge and 0.27 on Ge."}}, {"method": "HSE06, with r²SCAN's change to the finer mesh in its energy", "charge": -2, "stable_for_fermi_levels_eV": [0.41, 0.62], "net_spin_μB": 1, "structure": "One B lies 0.54 Å from a 4-fold site of Ge, with 3 Ge at 2.09 Å. A 4-fold site of Ge is empty, 3.00 Å from the B. Its largest moments, in μB, are 0.18 on Ge and 0.18 on Ge.", "energy_eV": {"HSE06": 8440.533}, "of_which_Kumagai_Oba_correction_eV": 0.466, "nearest_atoms": ["B -0.87 -0.87 -0.87", "Ge 2.02 2.02 -0.25", "Ge 2.02 -0.27 2.11", "Ge -0.27 2.03 2.11", "Ge -1.84 0.70 -1.85", "Ge 0.70 -1.84 -1.85", "Ge -1.84 -1.85 0.70"]}, {"method": "HSE06, with r²SCAN's change to the finer mesh in its energy", "charge": -3, "stable_for_fermi_levels_eV": [0.62, 0.75], "net_spin_μB": 0, "structure": "One B lies 0.52 Å from a 4-fold site of Ge, with 3 Ge at 2.09 Å. A 4-fold site of Ge is empty, 2.98 Å from the B.", "energy_eV": {"HSE06": 8441.149}, "of_which_Kumagai_Oba_correction_eV": 0.871, "nearest_atoms": ["B -0.86 -0.86 -0.86", "Ge 1.99 1.99 -0.21", "Ge 2.04 -0.28 1.97", "Ge -0.28 2.04 1.97", "Ge -1.84 -1.85 0.70", "Ge -1.84 0.71 -1.83", "Ge 0.71 -1.84 -1.83"], "next_state_found": {"method": "HSE06, with r²SCAN's change to the finer mesh in its energy", "higher_by_eV": {"HSE06": 0.25}, "net_spin_μB": 2, "structure": "One B lies 0.43 Å from a 4-fold site of Ge, with 3 Ge at 2.07 Å. A 4-fold site of Ge is empty, 2.89 Å from the B. Its largest moments, in μB, are 0.57 on B, 0.18 on Ge and 0.18 on Ge."}}, {"method": "HSE06, with r²SCAN's change to the finer mesh in its energy", "charge": -4, "stable_for_fermi_levels_eV": null, "net_spin_μB": 1, "structure": "One B lies 0.43 Å from a 4-fold site of Ge, with 3 Ge at 2.07 Å. A 4-fold site of Ge is empty, 2.88 Å from the B. Its largest moments, in μB, are 0.56 on B.", "energy_eV": {"HSE06": 8442.139}, "of_which_Kumagai_Oba_correction_eV": 1.41}], "search": {"charges_tried": [-5, -4, -3, -2, -1, 0, 1, 2, 3], "r2SCAN_relaxations_in_the_small_cell": 458, "r2SCAN_relaxations_in_the_main_cell": 70, "HSE06_relaxations": 9}, "host_crystal": {"lattice": "relaxed in r²SCAN", "primitive_cell_Å": ["0.0000 2.8377 -2.8377", "-2.8373 -2.8377 0.0000", "0.0000 2.8377 2.8377"], "atoms_Å": ["Ge -2.1280 0.7094 -2.1283", "Ge -0.7093 2.1283 2.1283"], "static_permittivity_in_r2SCAN_xx_yy_zz": [17.6, 17.6, 17.6], "supercells": {"small": {"atoms": 64, "nearest_image_Å": 11.3}, "main": {"atoms": 216, "nearest_image_Å": 17.0, "matrix": [[3, 6, 3], [3, 0, 3], [3, 0, -3]], "k_point": [0.23, -0.23, -0.25]}, "large": {"atoms": 440, "nearest_image_Å": 23.7}}}, "notes_on_the_results": {"notes_with_values_in_HSE06_unless_they_name_another_method": ["B_Ge–v_Ge(-1) has another spin within 0.1 eV, so its spin is undecided.", "v_Ge(0) has another spin within 0.1 eV, so its spin is undecided.", "v_Ge(-1) has another spin within 0.1 eV, so its spin is undecided.", "v_Ge(-2) has another spin within 0.1 eV, so its spin is undecided."]}, "run_times": ["search of many r²SCAN relaxations, four at a time, in the small cell, 14 runs (63 to 64 atoms): 558 to 2,724 s each on 16 vCPUs (AMD EPYC).", "r²SCAN relaxation, in the main cell: 79 s on 32 vCPUs (AMD EPYC).", "r²SCAN relaxation, in the main cell, 73 runs: 6 to 20 s each on one H100.", "HSE06 band edges, in the primitive cell (2 atoms): 10 s on 32 vCPUs (AMD EPYC).", "r²SCAN band edges, in the primitive cell, 2 runs (2 atoms): 6 to 20 s each on 32 vCPUs (AMD EPYC).", "HSE06 relaxation, in the main cell, 10 runs: 16 to 63 s each on one H100.", "r²SCAN single point, in the main cell on 2×2×2 k-points: 239 s on 32 vCPUs (AMD EPYC).", "r²SCAN single point, in the main cell on 2×2×2 k-points, 22 runs: 10 to 22 s each on one H100.", "r²SCAN single point, in the main cell, 8 runs: 5 to 8 s each on one H100.", "r²SCAN relaxation, in the large cell, 6 runs: 14 to 44 s each on one H100."]}